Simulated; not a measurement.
{"formula": "CrTiAsO6", "space_group": "P-31c", "property": "Bader charges", "method": {"name": "r²SCAN+U (U = 1 eV on Cr and 1.4 eV on Ti), with Bader's analysis of the density", "program": "our DFT code", "known_error": "In our tests on over 100 crystals, our DFT code's and VASP's mean charges of an element differed by 0.01 e in the median, and by about 0.3 e at most, in perchlorates, where our DFT code's match a calculation with all the electrons."}, "notes": ["A Bader charge is not an oxidation state: in a salt it's usually smaller, and in an alloy it also counts how the atoms share the space.", "Our own script averages the atoms' charges, and gives any maximum of the density on a bond between two like atoms of a non-metal or metalloid to those atoms.", "The remaining notes are on the crystal's structure and ground state.", "In our tests on oxides, the gap in r²SCAN with a U missed measured ones by 0.5 eV on average, and was about as often too wide as too narrow.", "r²SCAN+U can choose the wrong magnetic order, or give one to a crystal that really has none."], "values": {"mean_charges_e": {"Cr": 1.98, "Ti": 2.39, "As": 2.89, "O": -1.21}, "mean_basin_volumes_Å3": {"Cr": 8.1, "Ti": 6.7, "As": 5.8, "O": 11.3}}, "structure": {"cell": {"a": 4.88, "c": 8.569}, "sites": [["Cr", "2b", 0, 0, 0], ["Ti", "2c", "1/3", "2/3", 0.25], ["As", "2d", "2/3", "1/3", 0.25], ["O", "12i", 0.0183, 0.3558, 0.6316]], "relaxed_in": "r²SCAN+U (U = 1 eV on Cr and 1.4 eV on Ti)", "starting_structure": "a calculated one from the Alexandria database"}, "ground_state": {"method": "r²SCAN+U", "program": "our DFT code", "energy_above_hull_meV_per_atom": 84, "magnetic_order": "antiferromagnetic"}, "run_times": {"this_property": ["Our DFT code, r²SCAN+U single point with Bader charges (36 atoms, 160 k-points, spin-polarised): 58 s on 16 vCPUs (AMD EPYC)."]}}